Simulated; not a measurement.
{"formula": "ZrCoSb", "space_group": "F-43m", "property": "relaxed structure and ground state", "method": {"name": "r²SCAN+rVV10", "program": "dft", "spin_orbit_shift_from": {"band gap": "r²SCAN+rVV10+SOC", "formation energy": "r²SCAN+rVV10+SOC"}, "in_general": "The crystal is relaxed with density functional theory in a plane-wave PAW code, using r²SCAN+rVV10, with spin. That is r²SCAN, a meta-GGA functional, with the nonlocal rVV10 term for dispersion forces. DFT starts from a learned potential's guess (PET-MAD or PET-OMat) where that lies near the starting structure, and from the starting structure too where the guess goes far. A few collinear magnetic orders are tried wherever a moment survives, and the relaxation keeps the starting symmetry unless such an order lowers it. All this is at 0 K, for perfectly ordered crystals, without zero-point energy, spin–orbit coupling or a Hubbard U.", "caveats": ["r²SCAN puts the magnetic metals Cr, Fe and Co too low in energy beside many of their compounds, so one that has been made can seem unstable, most of all where that element is among its competing phases. In our tests, the formation energies of CoSb, Co₂P, Zr₂Co, HfCo₂, FeGe, FeSi and Cr₃Si lay about 0.1 to 0.2 eV per atom above measured ones, but those of Pt's alloys with Cr or Fe (CrPt₃, FePt, FePt₃ and Fe₃Pt) lay about as far below."]}, "notes": ["r²SCAN puts the magnetic metals Cr, Fe and Co too low in energy beside many of their compounds, so one that has been made can seem unstable, most of all where that element is among its competing phases. In our tests, the formation energies of CoSb, Co₂P, Zr₂Co, HfCo₂, FeGe, FeSi and Cr₃Si lay about 0.1 to 0.2 eV per atom above measured ones, but those of Pt's alloys with Cr or Fe (CrPt₃, FePt, FePt₃ and Fe₃Pt) lay about as far below."], "values": {"volume_Å3_per_atom": 18.43, "density_g_per_cm3": 8.17, "formation_energy_eV_per_atom": -0.777, "cohesive_energy_eV_per_atom": 5.37, "band_gap_eV": 1.22, "least_direct_gap_eV": 1.97, "formation_energy_with_spin_orbit_eV_per_atom": -0.776, "band_gap_with_spin_orbit_eV": 1.22, "magnetic_order": "none"}, "structure": {"cell": {"a": 6.047}, "sites": [["Zr", "4a", 0, 0, 0], ["Co", "4c", 0.25, 0.25, 0.25], ["Sb", "4b", 0.5, 0.5, 0.5]], "relaxed_in": "r²SCAN+rVV10", "starting_structure": "a calculated one from the Open Quantum Materials Database", "before_relaxation": {"space_group": "F-43m", "cell": {"a": 6.069}, "sites": [["Zr", "4a", 0, 0, 0], ["Co", "4c", 0.25, 0.25, 0.25], ["Sb", "4b", 0.5, 0.5, 0.5]]}}, "notes_on_the_results": {"notes": ["Relaxed ZrCoSb: space group F-43m, 3 atoms in the primitive cell, 18.43 Å³ per atom, 8.17 g/cm³", "Neighbours: Zr has 4 Co at 2.62 Å and 6 Sb at 3.02 Å. Co has 4 Zr at 2.62 Å and 4 Sb at 2.62 Å. Sb has 4 Co at 2.62 Å and 6 Zr at 3.02 Å.", "Formation energy: −0.777 eV per atom, from ω-Zr (space group P6/mmm, lower in r²SCAN+rVV10 than its usual form), ferromagnetic fcc Co (space group Fm-3m, lower in r²SCAN+rVV10 than its usual form) and rhombohedral Sb (space group R-3m).", "Magnetism: no moments survive from a start with parallel spins.", "Band gap (r²SCAN+rVV10): 1.22 eV, indirect, from L to X. The least direct gap is 1.97 eV, at a point near k = (1, 0.1, 0.01). Here k is in the reciprocal axes of the conventional cell.", "Band gap in r²SCAN+rVV10, with spin–orbit coupling: 1.22 eV, against 1.22 eV without it. With it the least direct gap is 1.91 eV.", "In r²SCAN+rVV10 the coupling raises the formation energy by 0.001 eV per atom, to −0.776."]}, "run_times": {"this_calculation": ["The learned potential PET-OMat, first guess at the structure, which DFT may not use (3 atoms): 7 s on 4 vCPUs (Intel Xeon).", "r²SCAN+rVV10 single point, 3 runs (3 atoms): from 4 s (5×5×5 k-mesh) to 6 s (6×6×6 k-mesh, spin-polarised) on 4 vCPUs (Intel Xeon), summing to 15 s.", "r²SCAN+rVV10 relaxation (3 atoms, 6×6×6 k-mesh, 4 steps): 5 s on 4 vCPUs (Intel Xeon).", "r²SCAN+rVV10 single point with band energies, 4 runs (3 atoms, 6×6×6 k-mesh): from 3 s (bands at 47 k-points) to 4 s (bands at 19 k-points) on 4 vCPUs, summing to 14 s.", "r²SCAN+rVV10+SOC single point with band energies (3 atoms, 5×5×5 k-mesh, bands at 9 k-points): 7 s on 4 vCPUs (Intel Xeon).", "Together these used 3.2 vCPU-minutes."]}}